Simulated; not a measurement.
{"step": "Ge–H + H in a bond of the channel → bare Ge + H₂, in a cell of charge +1", "site": "a dangling bond on Ge, backed by two Si and one Ge", "place": "0.9 Å into the Si₀.₅Ge₀.₅ from interface 1, relaxed Si₀.₅Ge₀.₅(001) under SiO₂", "stack": "SiO₂ on relaxed Si₀.₅Ge₀.₅(001)", "series": ["H that takes the H off one passivated site (at H106, a dangling bond on Ge, backed by two Si and one Ge) in a stack of SiO₂ on relaxed Si₀.₅Ge₀.₅(001), by that H", "the step X–H + H in a bond of the channel → bare X + H₂, in a cell of charge +1 (X is the site's own atom), at the dangling bonds in a stack of SiO₂ on relaxed Si₀.₅Ge₀.₅(001)", "X–H + H in a bond of the channel → bare X + H₂, in a cell of charge +1 (X is the site's own atom), at the dangling bond that H106 leaves in a stack of SiO₂ on relaxed Si₀.₇₅Ge₀.₂₅(001), and in stacks of the same bonding, by the channel's share of Ge"], "model": "The clean cell has 212 atoms and is 11.1 × 11.1 Å in the plane. It repeats 18 Å of Si₀.₅Ge₀.₅ and 12 Å of amorphous SiO₂, with no vacuum. In the plane the Si₀.₅Ge₀.₅ has r²SCAN's lattice constant (a = 5.550 Å). The alloy is ordered, but its atoms that bond to the film's anions are all Si, and those that bear H are Ge. Its band edges are those of a 16-atom cell, which in r²SCAN lay within 0.06 eV (about 10% of the gap) of the mean of six random 64-atom ones. The film is one small, fully bonded network of about 2.2 g/cm³, which stands in for the glass. The channel's atoms with one, two and three bonds to O number 5, 2 and 1 at interface 1, and 4, 3 and 2 at interface 2. The cell is one of 48 networks that were annealed by switching bonds under a model of springs, with four H atoms on chosen sorts of site. The learned potential PET-MAD relaxed the lowest, and r²SCAN chose among eight for a low energy, a clean gap, a small field in the channel and a usual density. The cell was aged until 47 anneals and pushes with PET-MAD proposed nothing that r²SCAN put 0.01 eV lower. r²SCAN then relaxed its atoms and its period. A real interface has many local structures, and this is only one.", "method": "Plane-wave PAW DFT in our DFT code, with waves that fade out about a cutoff of 510 eV and end at 561, the one k-point (¼, ¼, ¼) and 0.01 eV of Gaussian smearing. A model of springs sketched routes for this step, with its possible partners and the sides from which they meet. A learned potential followed those, and proposed 4 routes. The meta-GGA r²SCAN took a single point at each one's top, and relaxed the ends of each, with all atoms free in a fixed lattice. It ran a climbing-image nudged elastic band of five inner images on 2 of them, and the one with about the lowest top is given, with a preference for the named bonds and for low ends. The screened hybrid HSE06 then relaxed that route's ends and band again. The values in the double range-separated hybrid HISS are single points on HSE06's structures. A charge's periodic images are removed by this study's own solution of Komsa and Pasquarello's model for layered dielectrics. A band edge is the bulk's in the same functional, lined up by the potential in its layer. Every functional's start, top and end were solved with a search for lower electronic states. This is one step at one site of one model, and another mechanism can be lower. The energies have no vibrations, tunnelling or temperature.", "known_errors": "Against 10 measured activation energies of H₂'s reaction with dangling bonds and of the H's loss, with zero-point terms, HSE06 was 0.35 eV off on average (16% of their size). That missed our marks, but beat predicting no change between like cases. The others' mean misses were: HISS 0.36 eV (17%), r²SCAN 0.39 eV (18%). At the Si and Ge of a channel, its barriers counted from H₂ in the gas were on average 0.33 eV too low (21%), and its energies to free an H atom 0.48 eV too high (18%). Some of the measured barriers count from H₂ dissolved in the oxide, which could move that first error by 0.1 eV (6%) either way. Those are all in Si, SiGe, SiC or SiO₂, and no other material's, passivant's or step's energy was checked. This stack's HSE06 barrier for electrons from Si₀.₅Ge₀.₅ into amorphous SiO₂, as a mean over its interfaces, is 0.82 eV (27%) under one laboratory's measurement. In 162 cases drawn at random, a wider search from another seed found a top over 0.1 eV lower in r²SCAN for 11, by up to 1.05 eV (65% of its barrier). In 124 cases, VASP's r²SCAN barrier on the same structures differed by 0.01 eV on average (0.9%). A site alone was relaxed once from the clean stack's structure, with no search for lower forms. ", "conventions": "The reaction energy is the end's less the start's. Each is this route's own local minimum, with the reactants or the products side by side, and their lowest form can lie well under it. Atoms keep their numbers in the clean stack, but for added ones and the site's own H, which follow those, and z runs across the layers. Each near atom is given in one periodic image, so a bond may cross the cell's edge. An IAO charge is an atom's charge in our DFT code's intrinsic atomic orbitals. This thin cell's gap is wider than the bulk's, so it can hold a carrier on atoms that it would leave in a thick layer.", "bonds_in_HSE06": {"broken": ["Si90–H214", "Si97–H214", "Ge102–H213"], "formed": ["Si90–Si97", "H213–H214"]}, "barrier_eV": {"HSE06": 1.09, "HISS": 1.34, "r²SCAN": 0.95}, "reverse_barrier_eV": {"HSE06": 0.39, "HISS": 0.57, "r²SCAN": 0.22}, "reaction_energy_eV": {"HSE06": 0.7, "HISS": 0.78, "r²SCAN": 0.73}, "eV over the neutral dangling bond alone, H₂ in the gas and a hole at the valence edge of Si₀.₅Ge₀.₅": {"start": {"HSE06": -0.37, "HISS": -0.6, "r²SCAN": -0.19}, "top": {"HSE06": 0.72, "HISS": 0.75, "r²SCAN": 0.76}, "end": {"HSE06": 0.33, "HISS": 0.18, "r²SCAN": 0.54}}, "agreement_of_the_functionals": {"spread_of_the_barrier": "0.39 eV, or 36% of HSE06's barrier", "all_give_the_reaction_energy_one_sign": true}, "paths": {"HSE06": {"distance_along_it_angstrom": [0.0, 0.89, 1.71, 2.61, 3.59, 4.04, 4.88], "uncorrected_energy_eV": [0.0, 0.31, 1.09, 0.83, 0.69, 0.7, 0.68], "lengths_angstrom": {"Si90–Si97": [3.15, 2.86, 2.54, 2.44, 2.43, 2.43, 2.43], "Si90–H214": [1.63, 1.61, 1.91, 2.6, 3.35, 3.36, 3.84], "Si97–H214": [1.71, 1.86, 2.25, 2.59, 2.95, 3.02, 3.43], "Ge102–H213": [1.54, 1.54, 1.77, 2.14, 2.18, 2.16, 2.14], "H213–H214": [2.81, 2.0, 1.02, 0.77, 0.77, 0.77, 0.77]}}, "r²SCAN": {"distance_along_it_angstrom": [0.0, 0.92, 1.75, 2.64, 3.43, 3.94, 4.72], "uncorrected_energy_eV": [0.0, 0.34, 0.97, 0.84, 0.74, 0.74, 0.72], "lengths_angstrom": {"Si90–Si97": [3.18, 2.86, 2.52, 2.45, 2.44, 2.44, 2.43], "Si90–H214": [1.64, 1.6, 1.88, 2.59, 3.16, 3.37, 3.81], "Si97–H214": [1.7, 1.9, 2.32, 2.47, 2.83, 2.9, 3.34], "Ge102–H213": [1.54, 1.54, 1.75, 2.08, 2.23, 2.22, 2.24], "H213–H214": [2.85, 2.02, 1.03, 0.78, 0.76, 0.76, 0.76]}}}, "hydrogen's_vibrations_in_r²SCAN": {"moving_atoms_with_all_others_held": ["H213", "H214"], "harmonic_modes_per_cm": {"start": [583, 614, 630, 826, 1572, 2058], "top": ["527i", 498, 675, 854, 924, 1246], "end": [147, 248, 273, 375, 513, 4096]}, "zero_point_energy_to_add_eV": {"barrier": {"H": -0.129, "D": -0.091}, "reverse_barrier": {"H": -0.09, "D": -0.064}, "reaction_energy": {"H": -0.039, "D": -0.028}}}, "rates": {"about": "Estimates as (kT/h) exp(−barrier/kT), with any zero-point term above, and with no entropy or tunnelling. They are for atoms that already lie as at that end, so the supply of a reactant isn't in them. A barrier under 0.15 eV has none, nor has a path with no top between its ends, or an end that is held or that lies over a dip. The isotope ratio is from the harmonic partition functions of the modes above. An error of 0.1 eV is a factor of 18 at 125 °C, and of 6 at 400 °C.", "forward at 125 °C": {"log10_per_second": {"HSE06": 0.8, "HISS": -2.4, "r²SCAN": 2.5}, "spread_in_decades": 4.9, "rate_over_that_with_D_for_every_moving_H": 3.1}, "forward at 400 °C": {"log10_per_second": {"HSE06": 6.0, "HISS": 4.1, "r²SCAN": 7.0}, "spread_in_decades": 2.9, "rate_over_that_with_D_for_every_moving_H": 2.0}, "reverse at 125 °C": {"log10_per_second": {"HSE06": 9.1, "HISS": 6.8}, "spread_in_decades": 2.3, "rate_over_that_with_D_for_every_moving_H": 4.1}, "reverse at 400 °C": {"log10_per_second": {"HSE06": 10.9, "HISS": 9.6}, "spread_in_decades": 1.3, "rate_over_that_with_D_for_every_moving_H": 2.7}}, "electrons_in_HSE06": {"gap of Si₀.₅Ge₀.₅, eV": 0.93, "start": {"iao_charges": {"H213": -0.05, "H214": -0.12, "Ge102": -0.04, "Si90": 0.15, "Si97": 0.79}, "localised orbitals over the valence edge of Si₀.₅Ge₀.₅": [{"eV": 0.85, "spin": "both", "filling": 0.0, "largest_shares": {"Si90": 0.13, "Si97": 0.09, "H214": 0.07, "Si76": 0.04}}]}, "top": {"iao_charges": {"H213": -0.05, "H214": 0.05, "Ge102": 0.03, "Si90": -0.08, "Si97": 0.65}, "localised orbitals over the valence edge of Si₀.₅Ge₀.₅": [{"eV": 0.26, "spin": "both", "filling": 0.0, "largest_shares": {"Ge102": 0.14, "H214": 0.11, "Ge82": 0.08, "Si97": 0.08}}]}, "end": {"iao_charges": {"H213": 0.05, "H214": 0.09, "Ge102": 0.14, "Si90": -0.1, "Si97": 0.58}, "localised orbitals over the valence edge of Si₀.₅Ge₀.₅": [{"eV": 0.65, "spin": "both", "filling": 0.0, "largest_shares": {"Ge102": 0.31, "H213": 0.07, "H214": 0.06, "O143": 0.05}}]}}, "ends_in_HSE06": {"start": [{"atom": "H213", "bonds_angstrom": {"Ge102": 1.535}}, {"atom": "H214", "bonds_angstrom": {"Si90": 1.629, "Si97": 1.706}, "bond_angles_degrees": [141.6]}, {"atom": "Ge102", "bonds_angstrom": {"H213": 1.535, "Si105": 2.395, "Si94": 2.408, "Ge91": 2.477}, "bond_angles_degrees": [105.6, 106.2, 106.3, 106.3, 115.4, 116.3]}, {"atom": "Si90", "bonds_angstrom": {"H214": 1.629, "Si98": 2.368, "Si81": 2.37, "Ge82": 2.397}, "bond_angles_degrees": [100.0, 103.9, 106.5, 114.1, 114.2, 115.9]}, {"atom": "Si97", "bonds_angstrom": {"O195": 1.637, "H214": 1.706, "Ge89": 2.377, "Ge100": 2.404}, "bond_angles_degrees": [97.7, 101.2, 101.2, 116.5, 117.6, 122.4]}], "end": [{"atom": "H213", "bonds_angstrom": {"H214": 0.769}}, {"atom": "H214", "bonds_angstrom": {"H213": 0.769}}, {"atom": "Ge102", "bonds_angstrom": {"Si94": 2.417, "Si105": 2.42, "Ge91": 2.466}, "bond_angles_degrees": [112.2, 113.8, 123.9]}, {"atom": "Si90", "bonds_angstrom": {"Si98": 2.385, "Si81": 2.395, "Ge82": 2.419, "Si97": 2.427}, "bond_angles_degrees": [91.4, 107.4, 108.2, 108.3, 115.4, 123.9]}, {"atom": "Si97", "bonds_angstrom": {"O195": 1.672, "Ge89": 2.39, "Ge100": 2.422, "Si90": 2.427}, "bond_angles_degrees": [95.2, 107.5, 109.0, 110.1, 112.3, 121.8]}]}, "near_atoms_in_HSE06_angstrom": {"start": {"H214": [1.05, -0.67, -0.21], "H213": [-1.37, 0.25, 0.88], "Si90": [1.91, 0.28, -1.22], "Si97": [0.83, -2.31, 0.22], "Ge102": [-2.36, 1.33, 0.43], "O195": [0.72, -2.19, 1.85], "Si81": [0.34, 1.59, -2.41], "O155": [1.1, 0.16, 2.63], "Ge89": [-1.06, -2.74, -1.15], "Ge91": [-1.06, 2.93, -0.94], "Si117": [1.79, -1.28, 2.68], "Si98": [3.19, 1.5, 0.36], "Si133": [1.26, 1.74, 2.68], "O189": [2.16, 2.25, 1.43], "O158": [-0.22, 2.36, 2.61], "O183": [3.18, -1.28, 1.84], "Si94": [-3.87, 0.23, -1.09], "Ge82": [3.19, -1.28, -2.52], "O212": [-3.85, -1.88, 1.2], "Ge100": [2.73, -3.75, -0.02], "O178": [-2.35, -2.16, 3.41], "Si105": [-3.4, 2.62, 2.16], "Si83": [0.31, -4.04, -2.63], "O209": [-2.37, 3.74, 2.73], "H107": [2.91, -4.12, 1.44], "O143": [-4.52, 3.37, 1.29], "Si92": [1.52, -5.42, -1.17]}, "top, those over 0.1 Å from the start": {"H214": [0.0, 0.0, 0.0], "H213": [-0.89, 0.33, 0.38], "Si90": [1.64, 0.12, -0.97], "Si97": [0.9, -2.06, 0.09], "Ge102": [-2.31, 1.38, 0.31], "O195": [0.72, -2.09, 1.73], "Ge91": [-1.04, 3.01, -1.01], "Ge82": [3.1, -1.26, -2.46], "O143": [-4.43, 3.29, 1.21]}, "end, those over 0.1 Å from the start": {"H214": [-1.22, 0.32, 1.39], "H213": [-1.5, -0.16, 0.86], "Si90": [1.75, 0.04, -1.01], "Si97": [0.95, -1.98, 0.07], "Ge102": [-2.58, 1.58, 0.26], "O195": [0.74, -2.07, 1.72], "Si81": [0.39, 1.48, -2.36], "Ge91": [-0.96, 2.97, -0.98], "O183": [3.23, -1.25, 1.93], "Si94": [-3.92, 0.15, -1.15], "Ge100": [2.68, -3.67, -0.03], "Si105": [-3.43, 2.7, 2.23]}}, "other_routes_in_r²SCAN": ["Its top lies 0.09 eV over the given one's."], "run_times": ["r²SCAN relaxation in our DFT code (212 atoms): 49 s on 16 vCPUs (AMD EPYC).", "r²SCAN single point with a search for lower states in our DFT code, 5 runs (211 to 213 atoms): 111 to 337 s each on 16 vCPUs (AMD EPYC, AMD EPYC 9755, AMD EPYC 9R45, Intel Xeon, Intel Xeon 6975P-C).", "sketches of the reaction's routes from a model of springs: 3 s on 2 vCPUs (AMD EPYC).", "searches for saddles and their ends with a learned potential, and not DFT (213 atoms): 26 s on one shared H100.", "r²SCAN single point in our DFT code, 4 runs (213 atoms): 32 to 108 s each on 16 vCPUs (AMD EPYC, Intel Xeon).", "r²SCAN relaxation of a reaction's end in our DFT code, 9 runs (211 to 213 atoms): 56 to 202 s each on 16 vCPUs (AMD EPYC, Intel Xeon).", "r²SCAN elastic band in our DFT code, 2 runs (213 atoms): 574 to 1,173 s each on 16 vCPUs (AMD EPYC, Intel Xeon).", "HSE06 relaxation in our DFT code (212 atoms): 384 s on 16 vCPUs (AMD EPYC).", "HSE06 single point with a search for lower states in our DFT code (212 atoms): 36 s on one H100.", "HSE06 relaxation of a reaction's end in our DFT code, 2 runs (213 atoms): 448 to 1,094 s each on 16 vCPUs (AMD EPYC 9755, Intel Xeon).", "HSE06 elastic band in our DFT code (213 atoms): 1,649 s on 32 vCPUs (Intel Xeon).", "HSE06 single point with a search for lower states in our DFT code, 3 runs (213 atoms): 708 to 1,023 s each on 32 vCPUs (AMD EPYC 9755, Intel Xeon).", "HSE06 relaxation of a reaction's end in our DFT code (211 atoms): 19 s on one H200.", "HSE06 single point with a search for lower states in our DFT code (211 atoms): 31 s on one H200.", "HISS single point with a search for lower states in our DFT code, 3 runs (213 atoms): 715 to 1,283 s each on 32 vCPUs (Intel Xeon).", "HISS single point with a search for lower states in our DFT code, 2 runs (211 to 212 atoms): 56 to 61 s each on one H200.", "r²SCAN displacements of hydrogen in our DFT code, 3 runs (213 atoms): 436 to 624 s each on 16 vCPUs (AMD EPYC 9755, Intel Xeon 6975P-C)."]}